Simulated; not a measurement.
{"formula": "Rb2LaNb2O7Cl", "space_group": "P4/mmm", "property": "large polarons", "method": {"name": "r²SCAN, by Fröhlich's model and Feynman's solution of it, from the band masses, the Born charges and the vibrations at Γ", "program": "dft", "known_error": "In our tests on six simple semiconductors and halides, the electrons' coupling lay within 20% of the value that follows from measurements in five (listed by Devreese, arXiv:cond-mat/0004497) and was half of it in CuCl (whose measured phonon we took from memory), and holes, edges of d or f bands and compounds of Pb, Bi or Po weren't tested."}, "notes": ["Masses are in electron masses, at the polar phonons' energy from each band edge, and α is the Fröhlich coupling. The model leaves out short-range forces, which can trap a carrier whatever its α.", "The remaining notes are on the crystal's structure and ground state.", "The gap in r²SCAN is typically 20 to 30% too narrow, by our tests."], "structure": {"cell": {"a": 3.886, "c": 15.077}, "sites": [["Rb", "2g", 0, 0, 0.3669], ["La", "1a", 0, 0, 0], ["Nb", "2h", 0.5, 0.5, 0.1518], ["O", "1c", 0.5, 0.5, 0], ["O", "2h", 0.5, 0.5, 0.2694], ["O", "4i", 0, 0.5, 0.1233], ["Cl", "1d", 0.5, 0.5, 0.5]], "relaxed_in": "r²SCAN", "starting_structure": "a measured one from the Crystallography Open Database"}, "values": {"electron_frohlich_coupling": 3.99, "electron_polaron_binding_meV": 201, "electron_polaron_mass_m_e": null, "hole_frohlich_coupling": null, "hole_polaron_binding_meV": null, "hole_polaron_mass_m_e": null, "mean_longitudinal_polar_phonon_meV": 52}, "ground_state": {"method": "r²SCAN", "program": "dft", "energy_above_hull_meV_per_atom": 19, "magnetic_order": "none"}, "notes_on_the_results": {"notes": ["ε∞ is 3.71 and ε₀ is 58.4, and 1/ε∞ − 1/ε₀, as a mean over directions, is 0.249. The longitudinal polar modes that screen most lie between 22 and 94 meV. One mean stands for them only roughly.", "Electrons, at Z: the conductivity mass is 0.62, and α uses ⟨√m⟩² = 0.81. Summed over the polar modes, α is 3.99, and with a mean phonon of 47 meV the length √(ħ/2mω) is 10.0 Å. The polaron is bound by 201 meV, and its mass is 3.9. With the band's anisotropy, the coupling is taken to add to the polaron's mass as α = 5.86 would in a round band. By direction and band, the masses run from about 0.37 to 11 or more, so one mass stands for them only roughly. The polaron's mass counts as no value, since at so strong a coupling it rises steeply with any error in α, and the carrier may trap itself.", "Holes, at X: their bands are flat in some direction, so they have no mass, and the model doesn't apply."]}, "run_times": {"this_property": ["r²SCAN DFPT Γ-point phonons, permittivity and Born charges with their ground state (13 atoms, 64 k-points, further k-points of its own for the field's response): 30 s on 16 vCPUs (AMD EPYC).", "r²SCAN single point with band energies, 5 runs (13 atoms, 36 k-points): from 9 s (bands at 10 k-points) to 37 s (bands at 56 k-points) on 4 vCPUs (Intel Xeon), summing to 1.9 min.", "Together these used 15 vCPU-minutes."]}}